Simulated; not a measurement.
{"material": "amorphous SiO₂/largely crystalline HfO₂ with an oxide layer of 50% Al and 50% W", "family": "dipole layers between amorphous silica and largely crystalline hafnia", "design": {"dopant": "Al", "codopant": "W", "share": 50}, "added_cations_1e14_per_cm2": {"Al": 3.63, "W": 3.63}, "method": "Learned potentials made this structure. NEP89 quenched the two films, and PET-MAD relaxed them, and then, with every mass set to 25 u, melted the middle of the stack at 5000 K, held it at 3200 K for 4.5 ps, cooled it to 1400 K in 9 ps and then to 100 K, and relaxed it. r²SCAN at 500 eV (PAW, Γ point, dipole correction) then relaxed it for up to 12 steps, towards 0.12 eV/Å. Atoms tagged 0 stayed where the potentials put them, and those tagged 2 moved as one body. The undoped stacks' and crystalline oxides' values were calculated beforehand in the DFT code, with the same PAW files. A threshold shift is the vacuum step of a blank, which is the same stack with a layer of HfO₂, less this stack's.", "check_against_measurements": "This method missed its check: for six elements, differences between mean shifts were 0.32 V off, where 0.25 was allowed and predicting no change gives 0.44. That supports a large change's direction, and not its size. The other quantities are unchecked. Measured with Al alone, in other stacks: +40 mV for each 10¹⁴/cm² (Suarez-Segovia et al., IEEE Electron Device Letters), and +0.12 V for 0.56 nm of its oxide (Zheng et al., IEEE Transactions on Electron Devices, 2022). No measured shift was compared for W.", "limits": "There is no silicon channel, gate metal or fixed charge, and the layer was put at the interface by hand. The potentials have no explicit long-range electrostatics. PET-MAD's energies favour large dipoles more than r²SCAN's do, so it probably exaggerates differences between layers. The slab's free faces can set its gap. The melt's height is fixed by an assumed volume for each oxide, which the added thickness mostly repeats.", "note": "This is one small glass. Its step scatters from glass to glass by 0.6 to 1.2 V, depending on the layer, so only the mean of many is a prediction. A state's shares are as the DFT code divides it among the atoms, and another division would give other shares.", "zero_of_the_shifts": "The blank only adds HfO₂ to HfO₂, which should shift nothing, yet its vacuum step lies 0.26 ± 0.05 V from that of the stack with no layer, for an unknown cause. So the zero of these shifts is unsure by about that much, and those from the blank were mostly more negative than the measured ones.", "threshold_shift_of_all_cells_V": {"mean": 0.095, "standard_error": 0.073, "cells": 124, "mean_from_the_stack_with_no_layer": 0.362}, "r2SCAN": {"vacuum_step_hafnia_less_silica_eV": -1.963, "slab_gap_eV": 3.052, "highest_filled_state_shares": {"O": 0.93, "Si": 0.0, "Hf": 0.05, "Al": 0.01, "W": 0.01}, "lowest_empty_state_shares": {"O": 0.37, "Si": 0.01, "Hf": 0.03, "Al": 0.03, "W": 0.56}, "threshold_shift_V": 0.261, "largest_force_left_eV_per_angstrom": 0.091, "dopants": {"Al": {"effective_coordination_number": 4.69, "oxygen_bond_angstrom": 1.842, "share_of_its_oxygens_on_Si": 0.11, "share_of_its_oxygens_on_Hf": 0.68}, "W": {"effective_coordination_number": 4.25, "oxygen_bond_angstrom": 1.817, "share_of_its_oxygens_on_Si": 0.12, "share_of_its_oxygens_on_Hf": 0.47}}, "Si_O_Si_bridges": 45, "oxygens_on_one_Si": 6, "O_O_bonds": 0}, "structure_from_the_learned_potentials": {"cell_angstrom": [10.5, 10.5, 30.0], "elements": "O O O O O Si Si Si Si O Si Si O O O O O O O O Si Si O O Si Si O O O O Si O O Si Si O O Si O O Si Si Si Si O Si O O O O O O Si Si O O O Si O O O O O Si O O O O O Si O O Hf O Hf Hf Hf Hf O O O O O O O O O O O Hf O O O O O O O O O O O O O O Hf Hf Hf O O O O O Hf Hf Hf O O O O O Hf Hf Hf Hf Hf Hf O Hf O Hf Hf O O O O O Hf Hf O O Hf O O O O O O O O O Al O O W O O W Al O O Al Al O O W O O O O W", "tags": "01101001111001001110010101100011110000111111101110000111000000000011100122111121112121122122212112121221121221212121121212212222112211112122211211111111111111111111111111", "positions_angstrom": [[1.5, 6.109, 8.826], [8.691, 1.901, 12.12], [0.55, 9.548, 12.657], [9.453, 1.032, 5.499], [0.022, 7.022, 12.456], [4.208, 8.184, 6.504], [9.647, 2.476, 6.294], [9.323, 6.133, 11.836], [0.966, 8.209, 11.842], [2.551, 7.95, 12.14], [7.062, 4.364, 9.714], [3.072, 6.487, 8.693], [7.533, 4.379, 8.195], [7.83, 6.666, 12.261], [8.498, 3.562, 5.88], [2.8, 2.696, 7.818], [2.198, 1.506, 10.081], [3.266, 3.7, 11.172], [5.391, 7.675, 11.901], [9.347, 2.106, 7.857], [7.524, 4.675, 6.609], [9.392, 3.269, 11.521], [7.769, 8.031, 7.938], [5.226, 2.684, 12.705], [6.704, 9.218, 7.968], [0.178, 6.974, 9.227], [6.741, 5.908, 10.131], [3.265, 4.152, 5.734], [8.193, 6.123, 6.224], [9.105, 8.671, 5.698], [2.037, 2.616, 11.234], [4.087, 9.652, 10.969], [9.0, 0.456, 10.031], [7.216, 9.966, 13.836], [9.963, 10.041, 6.01], [0.976, 9.902, 5.491], [5.645, 8.907, 6.783], [2.952, 1.328, 8.683], [6.431, 0.767, 10.789], [2.254, 1.875, 12.679], [6.336, 6.379, 11.643], [3.925, 8.044, 11.272], [7.984, 0.647, 11.304], [4.888, 3.748, 11.583], [9.621, 6.172, 10.194], [2.338, 2.895, 6.261], [7.929, 9.889, 12.364], [3.704, 6.9, 10.129], [9.394, 4.612, 12.435], [3.351, 7.867, 7.857], [0.69, 3.065, 6.129], [9.98, 10.101, 7.633], [4.397, 5.188, 6.372], [5.233, 10.397, 10.086], [5.947, 9.127, 9.378], [5.409, 5.168, 12.215], [5.934, 4.643, 6.169], [2.359, 10.478, 6.106], [3.961, 5.355, 7.94], [3.424, 9.337, 5.684], [2.252, 0.192, 7.738], [2.692, 1.472, 5.511], [4.458, 0.77, 8.946], [8.807, 7.499, 6.831], [10.143, 7.243, 7.694], [4.354, 6.725, 5.757], [0.686, 8.212, 10.204], [8.367, 3.632, 10.337], [5.728, 3.546, 10.179], [9.003, 0.622, 8.414], [7.481, 0.161, 7.984], [1.5, 4.158, 13.978], [3.918, 4.989, 24.08], [5.068, 3.238, 24.505], [8.384, 8.466, 20.417], [5.443, 3.452, 19.241], [0.246, 6.365, 19.097], [0.041, 10.016, 14.482], [10.318, 3.248, 24.509], [1.757, 6.784, 20.603], [6.811, 6.663, 20.827], [1.451, 10.424, 20.806], [2.626, 3.246, 24.456], [6.748, 3.27, 20.843], [5.388, 4.989, 22.691], [1.498, 3.082, 20.865], [9.342, 6.606, 20.627], [5.387, 8.491, 22.689], [10.314, 10.247, 24.504], [5.492, 9.982, 19.258], [7.872, 10.245, 24.454], [7.914, 8.495, 22.497], [5.389, 1.492, 22.686], [4.472, 8.808, 17.746], [2.623, 10.242, 24.452], [9.203, 10.412, 20.323], [0.329, 1.831, 18.668], [2.667, 1.498, 22.497], [2.036, 9.37, 18.469], [2.665, 8.496, 22.492], [0.986, 7.139, 17.283], [5.065, 10.241, 24.501], [5.063, 6.739, 24.504], [6.432, 10.02, 16.923], [5.793, 6.766, 19.053], [1.253, 10.247, 22.978], [0.268, 10.463, 19.013], [7.916, 4.993, 22.499], [10.314, 6.744, 24.505], [6.815, 4.946, 18.865], [7.871, 6.748, 24.455], [4.335, 5.332, 19.319], [6.507, 3.242, 22.979], [7.904, 1.522, 20.25], [1.256, 3.248, 22.981], [1.406, 9.461, 15.789], [3.988, 3.09, 20.598], [7.918, 1.497, 22.498], [4.614, 3.268, 17.346], [7.875, 3.245, 24.456], [2.783, 4.781, 20.425], [3.916, 8.49, 24.077], [9.166, 8.494, 24.082], [8.192, 4.879, 20.382], [6.502, 6.741, 22.98], [9.169, 4.994, 24.083], [2.622, 6.746, 24.448], [3.921, 1.491, 24.08], [4.529, 8.027, 20.077], [7.716, 0.992, 16.551], [6.504, 10.243, 22.979], [0.137, 8.496, 22.692], [3.907, 0.018, 20.41], [6.77, 10.194, 20.859], [3.737, 2.315, 14.929], [8.215, 1.731, 18.272], [9.17, 1.496, 24.084], [2.736, 8.778, 20.338], [0.139, 1.5, 22.693], [2.667, 4.991, 22.495], [1.252, 6.745, 22.976], [3.624, 0.409, 16.627], [5.89, 1.447, 19.111], [0.137, 4.995, 22.69], [5.989, 6.892, 16.857], [6.6, 2.217, 15.574], [0.417, 1.518, 14.571], [6.746, 8.58, 14.642], [8.839, 7.021, 17.414], [1.78, 2.793, 16.388], [5.433, 1.966, 14.258], [9.632, 9.996, 17.167], [10.126, 8.403, 19.146], [1.906, 2.566, 14.371], [8.457, 0.086, 14.77], [9.703, 8.18, 15.079], [3.28, 2.099, 17.1], [0.188, 3.338, 19.502], [1.491, 4.68, 18.964], [2.844, 1.776, 18.784], [2.86, 9.266, 16.82], [2.865, 1.572, 20.656], [3.973, 8.424, 15.433], [5.881, 0.321, 13.856], [10.023, 8.149, 16.842], [9.244, 3.055, 20.611], [9.602, 4.736, 18.9], [0.475, 3.076, 11.138], [6.999, 8.48, 18.977], [5.603, 8.456, 16.135]]}, "structure_after_r2SCAN": {"cell_angstrom": [10.5, 10.5, 30.0], "elements": "O O O O O Si Si Si Si O Si Si O O O O O O O O Si Si O O Si Si O O O O Si O O Si Si O O Si O O Si Si Si Si O Si O O O O O O Si Si O O O Si O O O O O Si O O O O O Si O O Hf O Hf Hf Hf Hf O O O O O O O O O O O Hf O O O O O O O O O O O O O O Hf Hf Hf O O O O O Hf Hf Hf O O O O O Hf Hf Hf Hf Hf Hf O Hf O Hf Hf O O O O O Hf Hf O O Hf O O O O O O O O O Al O O W O O W Al O O Al Al O O W O O O O W", "tags": "01101001111001001110010101100011110000111111101110000111000000000011100122111121112121122122212112121221121221212121121212212222112211112122211211111111111111111111111111", "positions_angstrom": [[1.5, 6.109, 8.826], [8.672, 1.89, 12.119], [0.529, 9.552, 12.627], [9.453, 1.032, 5.499], [0.014, 7.015, 12.436], [4.208, 8.184, 6.504], [9.647, 2.476, 6.294], [9.314, 6.127, 11.82], [0.952, 8.206, 11.826], [2.534, 7.944, 12.128], [7.028, 4.359, 9.704], [3.072, 6.487, 8.693], [7.533, 4.379, 8.195], [7.817, 6.653, 12.243], [8.498, 3.562, 5.88], [2.8, 2.696, 7.818], [2.197, 1.505, 10.08], [3.227, 3.715, 11.166], [5.373, 7.659, 11.907], [9.347, 2.106, 7.857], [7.524, 4.675, 6.609], [9.363, 3.263, 11.512], [7.769, 8.031, 7.938], [5.174, 2.664, 12.675], [6.704, 9.218, 7.968], [0.174, 6.969, 9.222], [6.711, 5.904, 10.118], [3.265, 4.152, 5.734], [8.193, 6.123, 6.224], [9.105, 8.671, 5.698], [2.005, 2.623, 11.217], [4.086, 9.644, 10.967], [8.996, 0.454, 10.03], [7.15, 9.927, 13.79], [9.963, 10.041, 6.01], [0.976, 9.902, 5.491], [5.645, 8.907, 6.783], [2.952, 1.328, 8.683], [6.421, 0.775, 10.778], [2.204, 1.884, 12.669], [6.321, 6.368, 11.636], [3.913, 8.039, 11.27], [7.97, 0.64, 11.293], [4.852, 3.745, 11.564], [9.614, 6.16, 10.18], [2.338, 2.895, 6.261], [7.891, 9.861, 12.33], [3.706, 6.892, 10.129], [9.379, 4.607, 12.419], [3.351, 7.867, 7.857], [0.69, 3.065, 6.129], [9.98, 10.101, 7.633], [4.397, 5.188, 6.372], [5.23, 10.392, 10.082], [5.95, 9.124, 9.379], [5.401, 5.15, 12.206], [5.934, 4.643, 6.169], [2.359, 10.478, 6.106], [3.961, 5.355, 7.94], [3.424, 9.337, 5.684], [2.252, 0.192, 7.738], [2.692, 1.472, 5.511], [4.458, 0.77, 8.946], [8.807, 7.499, 6.831], [10.143, 7.243, 7.694], [4.354, 6.725, 5.757], [0.67, 8.214, 10.192], [8.317, 3.62, 10.347], [5.684, 3.548, 10.154], [9.003, 0.622, 8.414], [7.481, 0.161, 7.984], [1.392, 4.169, 13.95], [3.853, 4.853, 24.025], [5.003, 3.102, 24.449], [8.254, 8.335, 20.351], [5.382, 3.328, 19.214], [0.203, 6.254, 19.066], [-0.008, 9.993, 14.45], [10.253, 3.112, 24.453], [1.701, 6.67, 20.539], [6.751, 6.552, 20.766], [1.358, 10.266, 20.731], [2.561, 3.109, 24.4], [6.702, 3.152, 20.797], [5.324, 4.853, 22.636], [1.431, 2.93, 20.806], [9.288, 6.496, 20.582], [5.323, 8.355, 22.633], [10.25, 10.11, 24.448], [5.417, 9.878, 19.183], [7.808, 10.109, 24.399], [7.85, 8.359, 22.442], [5.324, 1.356, 22.63], [4.36, 8.858, 17.644], [2.558, 10.106, 24.396], [9.137, 10.252, 20.25], [0.281, 1.662, 18.618], [2.602, 1.361, 22.441], [1.9, 9.14, 18.392], [2.601, 8.36, 22.436], [0.522, 6.832, 17.125], [5.0, 10.105, 24.446], [4.998, 6.603, 24.448], [6.379, 9.94, 16.867], [5.723, 6.619, 18.972], [1.189, 10.111, 22.923], [0.15, 10.29, 18.895], [7.852, 4.857, 22.444], [10.249, 6.608, 24.449], [6.766, 4.821, 18.815], [7.806, 6.612, 24.399], [4.285, 5.208, 19.328], [6.442, 3.105, 22.924], [7.856, 1.39, 20.198], [1.192, 3.112, 22.925], [1.357, 9.436, 15.715], [3.93, 2.958, 20.575], [7.853, 1.361, 22.442], [4.569, 3.229, 17.324], [7.81, 3.109, 24.4], [2.724, 4.632, 20.382], [3.851, 8.354, 24.022], [9.101, 8.358, 24.027], [8.141, 4.759, 20.331], [6.438, 6.605, 22.924], [9.104, 4.858, 24.028], [2.557, 6.61, 24.392], [3.856, 1.355, 24.024], [4.455, 7.921, 19.954], [7.639, 0.939, 16.492], [6.44, 10.106, 22.923], [0.073, 8.36, 22.637], [3.818, -0.09, 20.324], [6.705, 10.052, 20.802], [3.666, 2.333, 14.898], [8.177, 1.618, 18.242], [9.105, 1.36, 24.028], [2.673, 8.663, 20.274], [0.074, 1.364, 22.637], [2.602, 4.855, 22.439], [1.187, 6.609, 22.92], [3.486, 0.419, 16.546], [5.84, 1.337, 19.077], [0.072, 4.859, 22.635], [5.663, 6.792, 16.807], [6.492, 2.158, 15.558], [0.359, 1.517, 14.568], [6.674, 8.532, 14.59], [8.262, 7.12, 17.013], [1.714, 2.86, 16.366], [5.344, 1.93, 14.222], [9.516, 9.908, 17.058], [9.862, 8.214, 18.929], [1.824, 2.584, 14.347], [8.376, 0.066, 14.723], [9.619, 8.17, 14.923], [3.197, 2.104, 17.049], [0.131, 3.198, 19.417], [1.435, 4.539, 18.923], [2.777, 1.725, 18.73], [2.784, 9.265, 16.734], [2.778, 1.453, 20.591], [3.913, 8.478, 15.309], [5.817, 0.288, 13.813], [9.683, 8.014, 16.708], [9.197, 2.934, 20.541], [9.55, 4.643, 18.847], [0.441, 3.068, 11.107], [6.886, 8.354, 18.908], [5.508, 8.399, 16.064]]}, "run_times": ["melt and quench of 2 cells with the learned potential PET-MAD, 64 runs (170 atoms): 2,884 to 5,459 s each on 4 vCPUs (AMD EPYC).", "r²SCAN relaxation, 127 runs (170 atoms): 126 to 1,342 s each on 16 vCPUs (AMD EPYC, Intel Xeon).", "HSE06 single point, 4 runs (170 atoms): 478 to 1,537 s each on 16 vCPUs (AMD EPYC, Intel Xeon)."]}